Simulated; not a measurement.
{"formula": "BaSrCaMgSi2O8", "space_group": "P3m1", "property": "elastic stiffness", "method": {"name": "r²SCAN, from the stresses under strains of about 1% with the atoms relaxed, at 0 K", "program": "dft", "known_error": "In our tests of r²SCAN on semiconductors and insulators without moments, the bulk modulus was typically 6% from the measured one (167 crystals), and the shear modulus 4%, mostly too high (57)."}, "notes": ["The constants are the independent ones, in Voigt's notation, with x along a and y in the plane of a and b.", "The first three moduli are a polycrystal's, as Hill's means of Reuss's and Voigt's bounds, and they give the sound speeds and the Debye temperature. The hydrostatic bulk modulus is a single crystal's, in the limit of zero pressure. The minimum conductivity is Cahill's estimate of what vibrations alone would carry in the same solid fully disordered, at high temperature, and isn't the crystal's.", "An elastically stable crystal can still have unstable vibrations.", "The remaining notes are on the crystal's structure and ground state.", "The gap in r²SCAN is typically 20 to 30% too narrow, by our tests."], "values": {"bulk_modulus_GPa": 112, "shear_modulus_GPa": 69.0, "young_modulus_GPa": 172, "poisson_ratio": 0.25, "elastically_stable": true, "elastic_constants_GPa": {"C11": 197, "C12": 71.3, "C13": 52.7, "C33": 270, "C44": 62.9, "C14": -1.1}, "density_g_per_cm3": 4.4, "hydrostatic_bulk_modulus_GPa": 112, "bulk_modulus_bounds_GPa": [112, 113], "shear_modulus_bounds_GPa": [67.7, 70.2], "universal_anisotropy_index": 0.19, "bulk_over_shear_modulus": 1.63, "young_moduli_along_x_y_z_GPa": [167, 167, 249], "linear_compressibilities_along_x_y_z_per_TPa": [3.25, 3.25, 2.43], "longitudinal_sound_speed_km_per_s": 6.81, "transverse_sound_speed_km_per_s": 3.96, "mean_sound_speed_km_per_s": 4.39, "debye_temperature_K": 560, "minimum_lattice_thermal_conductivity_W_per_m_K": 1.5}, "structure": {"cell": {"a": 5.463, "c": 6.908}, "sites": [["Ba", "1a", 0, 0, 0], ["Sr", "1b", "1/3", "2/3", 0.3441], ["Ca", "1c", "2/3", "1/3", 0.6645], ["Mg", "1a", 0, 0, 0.5009], ["Si", "1b", "1/3", "2/3", 0.7739], ["Si", "1c", "2/3", "1/3", 0.2262], ["O", "1b", "1/3", "2/3", 0.0046], ["O", "1c", "2/3", "1/3", 0.9923], ["O", "3d", 0.1747, 0.8253, 0.6783], ["O", "3d", 0.8247, 0.1753, 0.3231]], "relaxed_in": "r²SCAN", "starting_structure": "a calculated one from the Materials Project"}, "ground_state": {"method": "r²SCAN", "program": "dft", "energy_above_hull_meV_per_atom": 14, "magnetic_order": "none"}, "run_times": {"this_property": ["r²SCAN relaxation in a fixed cell for the elastic constants, 5 runs (14 atoms, 135 k-points): from 11 s (3 steps) to 25 s (6 steps) on 16 vCPUs (AMD EPYC), summing to 1.8 min."]}}